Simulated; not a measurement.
{"formula": "KSCN", "space_group": "Pbcm", "property": "refractive index and optical absorption", "method": {"name": "r²SCAN by independent particles, moved to HSE06's gap, without excitons, local fields, phonons or spin–orbit coupling", "program": "dft", "known_error": "In our tests on 54 crystals with direct gaps over 1.2 eV, it missed the refractive index measured below the gap by 3% on average, while Abbe numbers were about a quarter too high, and absorption near the edge was often only half the measured."}, "notes": ["Local fields, which are strong in a molecule or a molecular ion, would lower the index most along its bonds, and can halve the birefringence.", "The remaining notes are on the crystal's structure and ground state.", "The gap in r²SCAN is typically 20 to 30% too narrow, by our tests."], "values": {"refractive_index_at_long_wavelengths": 1.77, "electronic_permittivity": 3.14, "refractive_index_at_589_nm": 1.81, "refractive_index_at_589_nm_by_polarisation": {"along a": 1.89, "along b": 1.94, "along c": 1.58}, "birefringence_at_long_wavelengths": 0.322, "birefringence_at_589_nm": 0.358, "abbe_number": 27, "onset_of_direct_absorption_at_1_per_μm_eV": 5.64, "onset_above_band_gap_eV": 0.39, "onset_of_direct_absorption_at_10_per_μm_eV": 5.87, "direct_absorption_at_589_nm_per_μm": 0, "efficiency_of_an_ideal_solar_cell_0.5_μm_thick_by_direct_absorption_percent": 0.0}, "measured": ["Measured: refractive index 1.66 (at 589 nm)."], "structure": {"cell": {"a": 6.696, "b": 6.665, "c": 7.517}, "sites": [["K", "4c", 0.1967, 0.25, 0], ["C", "4d", 0.2313, 0.7102, 0.25], ["N", "4d", 0.1104, 0.5813, 0.25], ["S", "4d", 0.3975, 0.8887, 0.25]], "relaxed_in": "r²SCAN", "starting_structure": "a calculated one from the Materials Project"}, "ground_state": {"method": "r²SCAN", "program": "dft", "energy_above_hull_meV_per_atom": 34, "magnetic_order": "none"}, "notes_on_the_results": {"notes": ["Every transition is moved up by 0.80 eV, which makes the least direct gap 5.35 eV, as in HSE06. The band gap in HSE06 is 5.25 eV, and without phonons nothing is absorbed between the two.", "The transition across r²SCAN's least direct gap, at Γ, is forbidden or nearly so: its Kane energy 2|p|²/m is under 0.01 eV. The first transition at that point whose mean Kane energy is 1 eV or more lies 0.27 eV higher.", "Some polarisation reaches 1 per μm at 5.61 eV, and at 6.02 eV all of them do, a spread of 0.41 eV. By axis, it is first reached at 5.61 eV along a, 5.73 eV along b and 6.02 eV along c.", "Up to 12 eV, the mean ε₂, smoothed, has peaks of 10 at 6.3 eV and 3.5 at 10.6 eV.", "The onsets share the error of HSE06's gap. In our tests on crystals other than halides to which it gave 4 to 6 eV, HSE06 missed 14 measured band gaps by 0.4 eV on average, nearly always too narrow, and 28 edges of absorption by as much, either way."]}, "run_times": {"this_property": ["HSE06 single point with band energies (16 atoms, 3×3×3 k-mesh, bands at 10 k-points): 20 s on 16 vCPUs (AMD EPYC).", "r²SCAN single point with independent-particle optics, 2 runs (16 atoms, 54 k-points): 21 s (1 k-point for the optics, 38 empty bands) and 4.0 min (64 empty bands) on 4 vCPUs (AMD EPYC).", "Together these used 23 vCPU-minutes."]}}